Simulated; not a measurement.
{"formula": "NiGe3P4", "space_group": "I-42m", "property": "electric field gradients and quadrupole couplings", "method": {"name": "r²SCAN", "program": "our DFT code", "known_error": "In our tests on 74 crystals, 83 quadrupole couplings of various elements lay typically 10% from the measured ones, and within 25% four times in five, though small ones can be far off."}, "notes": ["The gradients are for atoms at rest. Vzz is the tensor's principal value of largest size. A coupling is the size of eQVzz/h, for the isotope's tabulated quadrupole moment Q (Stone, IAEA, INDC(NDS)-0833, 2021). A site's number counts its element's sites in the structure's order.", "The gradient at Ni is less sure than the known error says. In our repeats of gradients over 0.3 × 10²¹ V/m² that passed our other checks, our DFT code's and VASP's sizes differed by over a quarter at 17 of 48 sites of Ni and 12 of 44 of Ir, against 4% of all others."], "caution": "Some of these results are doubtful; see the notes after them.", "structure": {"cell": {"a": 5.316, "c": 10.658}, "sites": [["Ni", "2a", 0, 0, 0], ["Ge", "2b", 0, 0, 0.5], ["Ge", "4d", 0, 0.5, 0.25], ["P", "8i", 0.2336, 0.2336, 0.1154]], "relaxed_in": "r²SCAN", "starting_structure": "a calculated one from the Alexandria database"}, "values": {"sites": {"Ni": {"Vzz_1e21_V_per_m2": -0.04, "asymmetry": 0.0, "isotope": "61Ni", "quadrupole_coupling_size_MHz": 0.165, "highest_NQR_line_MHz": 0.083}, "Ge1": {"Vzz_1e21_V_per_m2": -0.25, "asymmetry": 0.0, "Vzz_axis": "along c", "isotope": "73Ge", "quadrupole_coupling_size_MHz": 1.18, "highest_NQR_line_MHz": 0.197}, "Ge2": {"Vzz_1e21_V_per_m2": 0.37, "asymmetry": 0.0, "Vzz_axis": "along c", "isotope": "73Ge", "quadrupole_coupling_size_MHz": 1.75, "highest_NQR_line_MHz": 0.291}, "P": {"Vzz_1e21_V_per_m2": -7.25, "asymmetry": 0.04}}}, "ground_state": {"method": "r²SCAN", "program": "our DFT code", "energy_above_hull_meV_per_atom": 7, "magnetic_order": "none"}, "notes_on_the_results": {"notes": ["By Löwdin's projections, Ge1's p orbital along the axis of Vzz holds 0.85 electrons, and the two across it 0.80 each on average; Ge2's p orbital along the axis of Vzz holds 0.79 electrons, and the two across it 0.82 each on average. These counts move charge from anions to cations, so they compare only between sites with like neighbours, and to about 0.03 electron. In our tests an imbalance of under 0.2 electron followed the gradient poorly.", "At Ni and P, a coarser mesh of k-points may change the gradient by up to a quarter, or by 0.04 × 10²¹ V/m² where it is small.", "The remaining notes are on the crystal's structure and ground state.", "The ground state's bands, in r²SCAN, touch or overlap only slightly, and that functional can close a real gap."]}, "run_times": {"this_property": ["Our DFT code, r²SCAN single point with electric field gradients (8 atoms, 3,200 k-points): 21 s on 16 vCPUs (AMD EPYC).", "Our DFT code, r²SCAN single point with electric field gradients (8 atoms, 1,152 k-points): 25 s on 4 vCPUs (AMD EPYC).", "Our DFT code, r²SCAN single point (8 atoms, 600 k-points): 21 s on 4 vCPUs (AMD EPYC).", "Together these used 8.7 vCPU-minutes."]}}